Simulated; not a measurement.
{"formula": "YMg3Rh4", "space_group": "P4/mmm", "property": "relaxed structure and formation energy", "method": {"name": "r²SCAN", "program": "dft", "known_error": "On alloys and other crystals with few anions or none in our tests, it missed measured formation enthalpies by 0.05 eV per atom and volumes by 1.5% on average. Its competing phases and elements may have used one too. Put on one zero, their energies agreed within 0.13 meV per atom in nine of ten, but about one magnetic run in fifty ended in another state."}, "notes": ["A learned potential took the relaxation's first steps, and DFT finished it. No distortion of lower symmetry was looked for, except any that an order of spins or orbitals brings, so the crystal may be unstable against one.", "The hull is built from a list of measured and predicted phases of these elements, in the same method. Most of those were relaxed by a learned potential and then loosely by DFT, which in a few left the potential's cell as it was.", "In our tests the cohesive energies of 22 transition metals missed by 0.4 eV per atom on average, and a compound carries its elements' errors in proportion.", "The states at the Fermi level are averaged over about 0.1 eV.", "A label such as Mg1 counts that element's sites, in the structure's order.", "The formation energy is relative to hcp Y (ferromagnetic in r²SCAN, unlike the real metal; the moments lower it by about 40 meV per atom), hcp Mg and fcc Rh.", "Our list of phases has no other structure of this formula, so none was compared."], "structure": {"cell": {"a": 4.49, "c": 6.367}, "sites": [["Y", "1a", 0, 0, 0], ["Mg", "1b", 0, 0, 0.5], ["Mg", "1c", 0.5, 0.5, 0], ["Mg", "1d", 0.5, 0.5, 0.5], ["Rh", "4i", 0, 0.5, 0.2631]], "relaxed_in": "r²SCAN", "before_relaxation": {"source": "a calculated one from the Alexandria database", "space_group": "P4/mmm", "cell": {"a": 4.519, "c": 6.449}, "sites": [["Y", "1a", 0, 0, 0], ["Mg", "1b", 0, 0, 0.5], ["Mg", "1c", 0.5, 0.5, 0], ["Mg", "1d", 0.5, 0.5, 0.5], ["Rh", "4i", 0, 0.5, 0.2634]]}}, "values": {"formation_energy_eV_per_atom": -0.586, "energy_above_hull_meV_per_atom": 6, "cohesive_energy_eV_per_atom": 4.46, "band_gap_eV": 0.0, "states_at_fermi_level_per_eV_per_atom": 0.47, "unenhanced_sommerfeld_coefficient_mJ_per_K2_per_mol_of_atoms": 1.11, "density_g_per_cm3": 7.42, "volume_Å3_per_atom": 16.05, "magnetic_order": "none", "dimensions_of_bonding": 3, "is_polar": false, "nearest_neighbours_Å": {"Mg–Rh": 2.7, "Y–Rh": 2.8}, "neighbours": {"Y": "8 Rh at 2.80 Å and 6 Mg (4 at 3.17 and 2 at 3.18 Å)", "Mg1": "8 Rh at 2.70 Å, 4 Mg at 3.17 Å and 2 Y at 3.18 Å", "Mg2": "8 Rh at 2.80 Å, 4 Y at 3.17 Å and 2 Mg at 3.18 Å", "Mg3": "8 Rh at 2.70 Å and 6 Mg (4 at 3.17 and 2 at 3.18 Å)", "Rh": "6 Mg (4 at 2.70 and 2 at 2.80 Å), 2 Y at 2.80 Å and 5 Rh (1 at 3.02 and 4 at 3.17 Å)"}, "lowest_mixture_of_other_formulas": [{"formula": "YMg5Rh6", "space_group": "Cmmm", "share_of_atoms": 0.5, "formation_energy_eV_per_atom": -0.549, "structure_is_from": "Alexandria"}, {"formula": "YMg2Rh3", "space_group": "P-3m1", "share_of_atoms": 0.5, "formation_energy_eV_per_atom": -0.634, "structure_is_from": "our own calculations"}], "energy_above_that_mixture_meV_per_atom": 6}, "notes_on_the_results": {"notes": ["The relaxed crystal is itself among the listed phases, one from Alexandria.", "No lower state came from starting with parallel spins."]}, "run_times": {"relaxation_and_ground_state": ["The learned potential PET-MAD, first guess at the structure, which DFT may not use (8 atoms): 14 s on 4 vCPUs (AMD EPYC).", "r²SCAN single point, 5 runs (8 atoms): from 5 s (256 k-points, light settings) to 11 s (720 k-points) on 4 vCPUs (AMD EPYC), summing to 43 s.", "r²SCAN relaxation (8 atoms, 294 k-points, 4 steps): 12 s on 4 vCPUs (AMD EPYC).", "r²SCAN single point with band energies (8 atoms, 360 k-points, bands at 186 k-points): 14 s on 4 vCPUs (AMD EPYC).", "Together these used 5.5 vCPU-minutes."]}}